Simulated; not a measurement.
{"formula": "CuAlS2", "space_group": "P-4m2", "property": "point defect", "of": {"defect": "Si on Al's site"}, "method": {"name": "HSE06 supercell at one k-point, with the atoms held where r²SCAN left them after a search in PBEsol, and corrected for its size", "program": "VASP 6.6.1, with our DFT code for the band gap and the permittivities, and pydefect 0.10.1 for the correction"}, "notes": ["Charges from +1 to −3 were calculated, in a supercell of 48 atoms whose images lie 9.9 Å apart. There, at one mean-value k-point, away from Γ, VASP relaxed 17 defect structures with PBEsol, and then, with r²SCAN, the best at each charge that the defect held. A relaxation stops, often at its first step in the second functional, once it is predicted to gain under 4 meV more in the first or 8 meV in the second, and that gain is counted. One that runs out of steps may have up to 50 meV left. The size correction (after Kumagai and Oba) uses a static permittivity of 7.7 to 8.2 by axis.", "Only the nearest neighbours are listed, so longer bonds may be left out.", "The remaining notes are on the crystal's structure and ground state.", "r²SCAN puts Cu's and Ag's filled d levels too high, so such a compound's gap is typically 0.6 to 1.1 eV too narrow, and can close."], "caution": "Some of these results are doubtful; see the notes after them.", "structure": {"cell": {"a": 3.709, "c": 5.326}, "sites": [["Cu", "1a", 0, 0, 0], ["Al", "1c", 0.5, 0.5, 0.5], ["S", "2g", 0, 0.5, 0.2529]], "relaxed_in": "r²SCAN", "starting_structure": "a calculated one from the Open Quantum Materials Database"}, "values": {"host_band_gap_eV": 2.76, "stable_charges": [1, 0, -1], "transition_levels": [{"charges": "+1/0", "above_valence_band_eV": 2.12, "below_conduction_band_eV": 0.63}, {"charges": "0/-1", "above_valence_band_eV": 2.13, "below_conduction_band_eV": 0.63}]}, "ground_state": {"method": "r²SCAN", "program": "our DFT code", "energy_above_hull_meV_per_atom": 13, "magnetic_order": "none"}, "notes_on_the_results": {"notes": ["VASP then ran HSE06 on five of the defect's structures and on the perfect cell, with the atoms held. Those are the states that were stable in r²SCAN or might become so, and the hybrid hasn't tested any other charge. The valence-band top is the perfect cell's highest level, moved by r²SCAN's step from its k-point to the true top, and the gap of 2.8 eV is HSE06's by our DFT code.", "As the Fermi level rises through the gap, the defect's charge goes from +1 to 0, then −1. (+1/0) lies 2.12 eV above the valence-band top and 0.63 eV below the conduction-band bottom. (0/−1) lies 2.13 eV above the valence-band top and 0.63 eV below the conduction-band bottom.", "Counting from the valence-band top, the study from r²SCAN's energies, in the same gap, has (+1/0) at 1.71 eV; (0/−1) unsettled at 2.50 eV. That study's energy at a charge of 0 isn't plain r²SCAN's, whose self-interaction tends to spread a carrier. The trapped electron's energy is taken from its orbital, as calculated in the same structure without that carrier. Not all of that study's levels are settled.", "At a charge of +1, it has 4 S at 2.18 Å, where Al had 4 S at 2.27 Å. At a charge of 0, with one unpaired electron and 70% of the atoms' spin on one Si and two S, it has 4 S at 2.28 to 2.31 Å, where Al had 4 S at 2.27 Å. At a charge of −1, it has 3 S at 2.29 Å, 1 Al at 2.58 Å and 1 Cu at 2.75 Å, where Al had 4 S at 2.27 Å (of which 1 S is now 3.57 Å away), and lies 1.4 Å off the site.", "With self-interaction taken out, the study in r²SCAN traps an electron 1.05 eV from the conduction-band bottom, at a charge of 0. Methods can differ by half an eV or more on such a carrier, even on one structure.", "The charge 0 is stable by only 0.01 eV, which is within this method's error, so it may not be stable at all. HSE06 often makes so wide a gap too narrow, by a few tenths of an eV or, in the widest, by over 2 eV, so levels may lie further from one edge or both than is given, and one just inside the true gap may be missed.", "The remaining notes are on the crystal's structure and ground state.", "The crystal lies 13 meV per atom above another structure of this formula, a measured one (COD 9009930) in space group I-42d."], "on_the_method": {"known_error": "Twenty donors' levels were 0.13 eV from measured ones on average, but the eight deeper than 0.1 eV were 0.3 off and the worst 1.2."}}, "run_times": {"this_property": ["Our DFT code, r²SCAN single point (4 atoms, 108 k-points): 5 s on 4 vCPUs (AMD EPYC).", "Our DFT code, HSE06 single point with band energies (4 atoms, 108 k-points, bands at 1 k-point): 11 s on 16 vCPUs (AMD EPYC).", "Our DFT code, r²SCAN single point with band energies (4 atoms, 256 k-points, bands at 4 k-points): 6 s on 4 vCPUs (AMD EPYC).", "Our DFT code, r²SCAN DFPT Γ-point phonons, permittivity and Born charges with their ground state (4 atoms, 192 k-points, further k-points of its own for the field's response): 41 s on 4 vCPUs (AMD EPYC).", "pydefect, finite-size charge corrections, 26 runs: 2 to 3 s each on 4 vCPUs, summing to 53 s.", "Its runs, timed or not, include those on the perfect crystal, and the semilocal search for the defect's structures."]}}